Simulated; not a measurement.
{"formula": "SrPdAl2", "space_group": "Cmcm", "property": "plasma frequency and Fermi velocity", "method": {"name": "r²SCAN", "program": "The DFT code and BoltzTraP2 26.3.1", "known_error": "In our tests on 28 metals, its plasma frequencies missed the measured ones by 13% in the median and were mostly too high, most of all in the magnets Fe and FeSn, at 1.7 and 2.6 times the measured."}, "notes": ["BoltzTraP2 interpolated the bands from 3640 irreducible k-points. The sums over the Fermi surface are at 300 K, without spin–orbit coupling. The plasma frequency is Drude's, unscreened. All electrons are taken to have one mean free path λ, which isn't calculated. Correlations that make electrons heavier are left out."], "values": {"plasma_frequency_eV": 4.49, "rms_fermi_velocity_1e5_m_per_s": 6.36, "resistivity_times_mean_free_path_1e-16_ohm_m2": 16.5, "lowest_plasma_frequency_eV": 3.59, "highest_plasma_frequency_eV": 5.08, "resistivity_times_mean_free_path_along_best_axis_1e-16_ohm_m2": 13.5, "resistivity_times_mean_free_path_along_worst_axis_1e-16_ohm_m2": 22.4}, "structure": {"cell": {"a": 4.25, "b": 11.414, "c": 7.428}, "sites": [["Sr", "4c", 0, 0.0457, 0.25], ["Pd", "4c", 0, 0.7764, 0.25], ["Al", "8f", 0, 0.3179, 0.0619]], "relaxed_in": "r²SCAN", "starting_structure": "a calculated one from the Alexandria database"}, "ground_state": {"method": "r²SCAN", "program": "dft", "energy_above_hull_meV_per_atom": 0, "magnetic_order": "none"}, "notes_on_the_results": {"notes": ["The plasma frequency is 5.08 eV along c, 4.68 along a and 3.59 along b, with a root mean square of 4.49. On their own k-mesh, these sums have 0.43 states per eV and atom at the Fermi level.", "The resistivity times λ is 13.5 × 10⁻¹⁶ Ω m² along c, 16.0 along a and 22.4 along b, with a harmonic mean of 16.5."]}, "run_times": {"this_property": ["r²SCAN single point with band energies (8 atoms, 240 k-points, bands at 83 k-points): 14 s on 4 vCPUs (AMD EPYC).", "r²SCAN single point with band energies, 9 runs (8 atoms, 240 k-points): from 11 s (bands at 228 k-points) to 28 s (bands at 320 k-points) on 16 vCPUs (AMD EPYC), summing to 2.8 min.", "BoltzTraP2, band interpolation and Boltzmann transport, 4 runs (8 atoms, 5 bands): from 6 s (83 irreducible k-points) to 14 s (1,400 irreducible k-points) on 4 vCPUs (Intel Xeon), summing to 35 s.", "BoltzTraP2, band interpolation and Boltzmann transport (8 atoms, 5 bands, 3,640 irreducible k-points): 96 s on 32 vCPUs (AMD EPYC).", "Together these used 99 vCPU-minutes."]}}